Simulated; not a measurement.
{"formula": "Rh2AuZn3", "space_group": "Cmmm", "property": "electric field gradients and quadrupole couplings", "method": {"name": "r²SCAN", "program": "dft", "known_error": "These runs use's own PAW data, which differ from the ground state's."}, "notes": ["The gradients are for atoms at rest. Vzz is the tensor's principal value of largest size. A coupling is the size of eQVzz/h, for the isotope's tabulated quadrupole moment Q (Stone, IAEA, INDC(NDS)-0833, 2021). A site's number counts its element's sites in the structure's order.", "Spin–orbit coupling is left out, which can move the gradients at and beside Au. In our tests it moved some heavy elements' by next to nothing, and Bi's in Bi₂Se₃ by over half."], "caution": "Some of these results are doubtful; see the notes after them.", "structure": {"cell": {"a": 4.2, "b": 12.633, "c": 3.153}, "sites": [["Rh", "4i", 0, 0.3384, 0], ["Au", "2a", 0, 0, 0], ["Zn", "2c", 0.5, 0, 0.5], ["Zn", "4j", 0, 0.1761, 0.5]], "relaxed_in": "r²SCAN", "starting_structure": "a guess, made by putting other elements into another crystal's structure, and relaxing or resizing it with learned potentials"}, "values": {"sites": {"Rh": {"Vzz_1e21_V_per_m2": 1.56, "asymmetry": 0.44}, "Au": {"Vzz_1e21_V_per_m2": 24.0, "asymmetry": 0.27, "Vzz_axis": "along c", "isotope": "197Au", "quadrupole_coupling_size_MHz": 318, "highest_NQR_line_MHz": 161}, "Zn1": {"Vzz_1e21_V_per_m2": 3.76, "asymmetry": 0.25, "isotope": "67Zn", "quadrupole_coupling_size_MHz": 11.1, "highest_NQR_line_MHz": 3.28}, "Zn2": {"Vzz_1e21_V_per_m2": 1.76, "asymmetry": 0.59, "isotope": "67Zn", "quadrupole_coupling_size_MHz": 5.18, "highest_NQR_line_MHz": 1.47}}}, "ground_state": {"method": "r²SCAN", "program": "dft", "energy_above_hull_meV_per_atom": 0, "magnetic_order": "none"}, "notes_on_the_results": {"notes": ["By Löwdin's projections in the DFT code, Au's d orbitals hold 9.76 electrons, and dxy + dx²−y² − (dxz + dyz)/2 − dz² is −0.03, with z along the axis of Vzz. These counts move charge from anions to cations, so they compare only between sites with like neighbours, and to about 0.03 electron. A positive imbalance makes Vzz more positive, but uneven p orbitals, which aren't counted, often outweigh it.", "The gradient at Au is less sure than the known error says. Those of linear gold(I) were 11 to 38% too small, and those of square-planar gold(III) up to 1.9 mm/s off, most of all where the measured one is near zero.", "At Rh, Zn1 and Zn2, a coarser mesh of k-points may change the gradient by up to a quarter, or by 0.04 × 10²¹ V/m² where it is small.", "The remaining notes are on the crystal's structure and ground state.", "Learned potentials relaxed some other structures of this formula and put them higher, and DFT didn't calculate them, so one may still be lower."]}, "run_times": {"this_property": ["r²SCAN single point with electric field gradients (6 atoms, 4,800 k-points): 34 s on 4 vCPUs (Intel Xeon).", "r²SCAN single point with electric field gradients on a coarser k-mesh as a check (6 atoms, 2,100 k-points): 23 s on 4 vCPUs (Intel Xeon).", "r²SCAN single point (6 atoms, 1,080 k-points): 26 s on 4 vCPUs (AMD EPYC).", "Together these used 5.5 vCPU-minutes."]}}